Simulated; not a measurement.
{"formula": "Sr2Nb2O7", "space_group": "Cmc2_1", "property": "the electronic and static permittivities, Born charges and optical vibrations at Γ", "method": {"name": "the dielectric response, starting from the crystal as relaxed in HSEsol", "program": "our DFT code", "run_in": "HSEsol", "by_quantity": ["birefringence: HSEsol, of the electrons alone, at long wavelengths; in size", "refractive index: HSEsol, of the electrons alone, at long wavelengths"], "in_general": "Perturbation theory gives the electronic permittivity and, except in most magnets, the Born charges. Where it can't take the ground state's functional, another stands in. Harmonic vibrations give the ions' part. Against measurements, r²SCAN's electronic permittivity was typically 5% off (HSE06's 2%), at worst 31% high or 66% low, and the top frequency 3%. Across 120 crystals, r²SCAN's static permittivity was typically 4% off below 20, and 21% above. Our DFT code gives the electrons' response and force constants. A repeat uses VASP. Our own scripts take slopes where runs give only forces or Berry phases, impose symmetry and sum rules, find the modes, and apply Gonze and Lee's formulas.", "caveats": ["Our DFT code calculated the response to a field and the vibrations at Γ by perturbation theory in HSEsol, for the relaxed crystal. The force constants come from a coarser k-mesh than usual, and are corrected by the change that r²SCAN shows between the two. The field's k-mesh was a little too coarse. So the response is corrected by two thirds of the change that r²SCAN shows from that mesh to a converged one, since HSE06's electronic permittivity changed by about that share in our tests.", "Those differ slightly, which adds to the error of any difference between the runs, and can by itself fail a check."]}, "structure": {"cell": {"a": 3.924, "b": 26.767, "c": 5.657}, "sites": [["Sr", "4a", 0, 0.052, 0], ["Sr", "4a", 0, 0.2103, 0.4463], ["Nb", "4a", 0, 0.3392, 0.4748], ["Nb", "4a", 0, 0.4431, 0.998], ["O", "4a", 0, 0.0478, 0.521], ["O", "4a", 0, 0.1502, 0.0034], ["O", "4a", 0, 0.2874, 0.6917], ["O", "4a", 0, 0.2991, 0.2167], ["O", "4a", 0, 0.3924, 0.7833], ["O", "4a", 0, 0.4066, 0.295], ["O", "4a", 0, 0.4939, 0.7488]], "relaxed_in": "HSEsol", "starting_structure": "a measured one from the Crystallography Open Database"}, "values": {"electronic_permittivity": 4.17, "static_permittivity": 48.7, "refractive_index": 2.041, "birefringence": 0.097, "lowest_optical_vibration_at_Γ_in_cm⁻¹": 50, "highest_vibration_at_Γ_without_the_longitudinal_shift_in_cm⁻¹": 893, "highest_vibration_at_Γ_with_the_longitudinal_shift_in_cm⁻¹": 895}, "notes_on_the_results": {"notes": ["Our DFT code calculated the response to a field and the vibrations at Γ by perturbation theory in HSEsol, for the relaxed crystal. The force constants come from a coarser k-mesh than usual, and are corrected by the change that r²SCAN shows between the two. The field's k-mesh was a little too coarse. So the response is corrected by two thirds of the change that r²SCAN shows from that mesh to a converged one, since HSE06's electronic permittivity changed by about that share in our tests. Uncorrected, its mean is 4.15.", "Electronic permittivity ε∞, with the ions held: 4.34 along a, 3.94 along b and 4.22 along c, with a mean of 4.17. Well below the gap and above the vibrations, the mean gives a refractive index of 2.041, and the birefringence is 0.097.", "Born charges in e, as means over directions, with their range over an element's sites: Sr +2.44 to +2.73, Nb +6.69 to +6.93, O −2.95 to −2.28.", "Static permittivity, with the ions free and the cell held: 70.7 along a, 25.8 along b and 49.7 along c, with a mean of 48.7. Of the 44.6 that the ions add to the mean, 11.6 comes from the vibration at 174 cm⁻¹ (kinetic energy 66% O and 27% Nb), 7.52 from that at 102 cm⁻¹ (51% Sr and 40% Nb) and 5.45 from that at 50 cm⁻¹ (56% Sr, 33% O and 11% Nb). The polar vibrations' mean frequency, weighted by what each adds and taken over inverse squares, is 95 cm⁻¹.", "Optical vibrations at Γ, without the longitudinal shift, run from 50 to 893 cm⁻¹, and number 63. The lowest one's kinetic energy is 56% Sr, 33% O and 11% Nb, and the highest one's 94% O. With the field that a long polar wave brings, the highest frequency in any direction is 895 cm⁻¹."]}, "run_times": {"this_calculation": ["Our DFT code, HSEsol DFPT Γ-point phonons with their ground state (22 atoms, 15 k-points): 2.0 h on 16 vCPUs (Intel Xeon).", "Our DFT code, r²SCAN DFPT Γ-point phonons with their ground state, 2 runs (22 atoms): 26 s (15 k-points) and 47 s (40 k-points) on 16 vCPUs (AMD EPYC).", "Our DFT code, HSEsol single point (22 atoms, 15 k-points): 35 s on 16 vCPUs (AMD EPYC).", "Our DFT code, HSEsol DFPT permittivity and Born charges with their ground state (22 atoms, 15 k-points): 5.7 min on 16 vCPUs (AMD EPYC).", "Our DFT code, r²SCAN DFPT permittivity and Born charges with their ground state (22 atoms, 15 k-points): 32 s on 16 vCPUs (AMD EPYC).", "Our DFT code, r²SCAN DFPT permittivity and Born charges with their ground state (22 atoms, 40 k-points, further k-points of its own for the field's response): 73 s on 16 vCPUs (Intel Xeon).", "Together these used 34 vCPU-hours."]}}